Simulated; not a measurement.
{"formula": "Ti2Cu3Ga3", "space_group": "Pmmm", "property": "plasma frequency and Fermi velocity", "method": {"name": "r²SCAN", "program": "The DFT code and BoltzTraP2 26.3.1", "known_error": "In our tests on 28 metals, its plasma frequencies missed the measured ones by 13% in the median and were mostly too high, most of all in the magnets Fe and FeSn, at 1.7 and 2.6 times the measured."}, "notes": ["BoltzTraP2 interpolated the bands from 2047 irreducible k-points. The sums over the Fermi surface are at 300 K, without spin–orbit coupling. The plasma frequency is Drude's, unscreened. All electrons are taken to have one mean free path λ, which isn't calculated. Correlations that make electrons heavier are left out."], "values": {"plasma_frequency_eV": 3.77, "rms_fermi_velocity_1e5_m_per_s": 3.58, "resistivity_times_mean_free_path_1e-16_ohm_m2": 13.4, "lowest_plasma_frequency_eV": 3.55, "highest_plasma_frequency_eV": 4.03, "resistivity_times_mean_free_path_along_best_axis_1e-16_ohm_m2": 12.3, "resistivity_times_mean_free_path_along_worst_axis_1e-16_ohm_m2": 14.3}, "structure": {"cell": {"a": 3.878, "b": 3.922, "c": 7.354}, "sites": [["Ti", "2q", 0, 0, 0.2517], ["Cu", "1e", 0, 0.5, 0], ["Cu", "2t", 0.5, 0.5, 0.2387], ["Ga", "1b", 0.5, 0, 0], ["Ga", "1d", 0.5, 0, 0.5], ["Ga", "1g", 0, 0.5, 0.5]], "relaxed_in": "r²SCAN", "starting_structure": "a calculated one from the Alexandria database"}, "ground_state": {"method": "r²SCAN", "program": "dft", "energy_above_hull_meV_per_atom": 63, "magnetic_order": "none"}, "notes_on_the_results": {"notes": ["The plasma frequency is 4.03 eV along a, 3.72 along c and 3.55 along b, with a root mean square of 3.77. On their own k-mesh, these sums have 0.59 states per eV and atom at the Fermi level.", "The resistivity times λ is 12.3 × 10⁻¹⁶ Ω m² along a, 13.8 along c and 14.3 along b, with a harmonic mean of 13.4."]}, "run_times": {"this_property": ["r²SCAN single point with band energies (8 atoms, 392 k-points, bands at 125 k-points): 14 s on 4 vCPUs (AMD EPYC).", "r²SCAN single point with band energies, 7 runs (8 atoms, 392 k-points): from 7 s (bands at 304 k-points) to 14 s (bands at 1,023 k-points) on 16 vCPUs (AMD EPYC), summing to 76 s.", "BoltzTraP2, band interpolation and Boltzmann transport, 4 runs (8 atoms, 7 bands): from 4 s (125 irreducible k-points) to 22 s (2,047 irreducible k-points) on 4 vCPUs (Intel Xeon), summing to 41 s.", "Together these used 24 vCPU-minutes."]}}